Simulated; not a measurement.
{"formula": "AgCd2GaSe4", "space_group": "Pmn2_1", "property": "spin–orbit splittings at the band edges", "method": {"name": "r²SCAN with spin–orbit coupling", "program": "dft", "known_error": "In our tests on 11 semiconductors with no atom heavier than tellurium, r²SCAN's split-off energies were typically 5% under the measured ones (in Carrier and Wei, arXiv:cond-mat/0403409), while its gaps are usually too narrow, and its spin splittings have had only one test against measurement (Sakano et al., arXiv:1205.3005)."}, "notes": ["The bands, and so the gap, were made self-consistent with spin–orbit coupling, with no atom moved.", "The remaining notes are on the crystal's structure and ground state.", "r²SCAN+rVV10 puts Cu's and Ag's filled d levels too high, so such a compound's gap is typically 0.6 to 1.1 eV too narrow, and can close."], "values": {"r²SCAN_gap_without_the_coupling_eV": 1.02, "r²SCAN_gap_with_the_coupling_eV": 0.96, "valence_top_at": "Γ", "conduction_bottom_at": "Γ", "valence_split_off_energy_eV": 0.26, "valence_spin_splitting_meV": 0, "valence_spin_splitting_coefficient_α_eV_Å": 0.18, "conduction_spin_splitting_meV": 0, "conduction_spin_splitting_coefficient_α_eV_Å": 0.07}, "measured": ["Measured: band gap 1.7 eV (293 K, optical absorption edge)."], "structure": {"cell": {"a": 8.481, "b": 7.217, "c": 6.912}, "sites": [["Ag", "2a", 0, 0.1579, 0], ["Cd", "4b", 0.2466, 0.3252, 0.495], ["Ga", "2a", 0, 0.8228, 0.4997], ["Se", "2a", 0, 0.1367, 0.6183], ["Se", "2a", 0, 0.822, 0.1513], ["Se", "4b", 0.2369, 0.6744, 0.6128]], "relaxed_in": "r²SCAN+rVV10", "starting_structure": "a calculated one from the Open Quantum Materials Database"}, "ground_state": {"method": "r²SCAN+rVV10", "program": "dft", "energy_above_hull_meV_per_atom": 2, "magnetic_order": "none"}, "notes_on_the_results": {"notes": ["Without the coupling, the valence edge at Γ has three levels within 129 meV. With it, the second pair of levels there lies 84 meV lower than the first, and the third 318 meV lower. That fits one threefold level which the crystal field has split, with a split-off energy of 260 meV, though the levels' orbitals weren't examined.", "Without the coupling, the conduction edge isn't a threefold level that lies clear of the other bands, so it gets no split-off energy.", "Spins at the valence edge: the band's two branches lie within 1 meV of each other. Near Γ they part by 2αk, with a linear coefficient α of 0.18 eV Å along [0 1 0] and next to nothing across it. The spins keep mostly to one axis, along [1 0 0]. Their component along it makes up 99% of their squared length, with each direction of k weighted by its splitting squared. Rashba's pattern makes up 38% of the spins' squared length, with the same weights.", "Spins at the conduction edge: the band's two branches lie within 1 meV of each other. Near Γ they part by 2αk, with a linear coefficient α of 0.07 eV Å along [0 1 0], under 0.05 along [1 0 0], and next to nothing at right angles to both. The spins circle round the point at right angles to k, in Rashba's pattern. Their component along any one axis makes up at most 73% of their squared length, with each direction of k weighted by its splitting squared. Rashba's pattern makes up 94% of the spins' squared length, with the same weights."]}, "run_times": {"this_property": ["r²SCAN single point, 2 runs (16 atoms): 20 s (24 k-points) and 45 s (96 k-points) on 4 vCPUs (AMD EPYC).", "r²SCAN single point with band energies (16 atoms, 24 k-points, bands at 54 k-points): 28 s on 16 vCPUs (AMD EPYC).", "r²SCAN single point with band energies (16 atoms, 24 k-points, bands at 4 k-points): 25 s on 4 vCPUs (AMD EPYC).", "r²SCAN+SOC single point with band energies (16 atoms, 24 k-points, with a search for the band edges over many further k-points): 2.2 min on 16 vCPUs (AMD EPYC).", "Together these used 48 vCPU-minutes."]}}